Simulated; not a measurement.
{"step": "OSiO* → SiO* + O*", "face": "NbSi₂(10-12)", "about": "Part of a survey of atoms and small clusters of C, B, Si and P, some with N or O, which a precursor or co-reactant might leave in the thermal atomic layer deposition of NbSi2 on itself. The slab was cut from the crystal at rev-vdW-DF2's lattice (a = 4.810, c = 6.607 Å), and is 7.6 Å thick, with its lowest 52% of atoms held and Si outermost. In rev-vdW-DF2 it had the lowest surface energy, by only 1 to 3%, of 24 endings of 6 low-index faces that aren't polar, each in its smallest cell, at chemical potentials midway between those of the film's equilibria with its two neighbouring solids. In rev-vdW-DF2's tests of this slab with Cl, CO and an adatom, a finer k-mesh than the energies' moved an energy of adsorption by up to 0.006 eV (0.5%), a wider cell (where the site was the same) by 0.01 eV (1.0%), and more held layers by 0.03 eV (2.5%), where the percentages are of those energies' mean size.", "method": "Plane-wave PAW DFT in our DFT code. rev-vdW-DF2 made the structures and vibrations, from starts that learned potentials proposed, and r²SCAN+rVV10, optB88-vdW and RPBE are single points on those structures. optB88-vdW is close kin to rev-vdW-DF2, so their agreement shows little, and RPBE has no dispersion, so it binds large fragments too weakly. A star marks what is adsorbed. Each fragment is alone in its cell on a clean face, where a film that grows is crowded and rough. Energies are electronic, with no zero-point energy unless they say so. The slab is Nb27Si60, with its lowest 45 atoms held, in a cell of 1.53 nm² by 22.5 Å, with a dipole correction. Its k-mesh is 2×2 shifted for structures and 3×3 shifted for energies, which are extrapolated from a Gaussian smearing of 0.2 eV. Each energy had a search for lower electronic states. rev-vdW-DF2's also tested for a magnet, and the other methods have spin only where it found one. Wavenumbers are with the slab held still, so by the reduced mass the stretch of a bond to one of its atoms is too low, by up to about half where that atom is much the lighter. Reactants and products are each at their lowest found, and apart, from runs that aren't among those timed here. Atoms count as bonded within 1.22 times the sum of their covalent radii plus 0.1 Å, and hollows of different stacking aren't told apart.", "search": "The learned potential PET-MAD began 18 scans and 40 guesses with the bonds half made, and refined the lowest, which it also tried at 24 other places. Another learned potential climbed from 32 copies of the lowest tops. DFT tried 4 of the lowest paths, and a lower one may exist. Moves between sites and conformers are taken to be faster than the step. One calculator jumped between all these structures, which is the likely cause of any warning on its trajectory's energy.", "known_errors": ["Against 15 barriers of small molecules on Ru, Rh, Ir and NiAl, derived from measurements (three are those of functionals that match molecular beams, one of them RPBE), the mean absolute error was 0.41 eV (46% of the mean size) in rev-vdW-DF2, 0.50 (55%) in r²SCAN+rVV10, 0.35 (39%) in optB88-vdW and 0.16 (18%) in RPBE. On average rev-vdW-DF2 put the 7 from the gas 0.56 eV (77%) too low, the 5 splittings on the surface 0.29 eV (31%) too low and the 3 recombinations 0.28 eV (22%) too high. In rev-vdW-DF2, 29 differences between them of over 0.2 eV (0.87 on average) were 58% off, and 86% had the right sign. So rev-vdW-DF2 missed our pass mark (0.2 eV and 25%, with differences under 50% off and 85% right in sign). RPBE met it. Trends between faces are barely tested. No measured case had a halogen, a precursor or a large ligand, or was on Mo or a silicide.", "No measured case had B, Si, P, a bare cluster or a C–C scission, and the error in an energy of formation grows with each atom.", "A random 162 steps were searched again on PET-MAD alone, about three times as hard and from another seed. In rev-vdW-DF2 its top was over 0.1 eV lower (about 14% of a typical barrier) in 24, and that much higher in 11. Only 10 of the lower ones were converged saddles that lead to the products, and those were at most 0.5 eV lower.", "As a test of the program alone, VASP made r²SCAN+rVV10 single points on the same structures for 1099 steps of smaller fragments without spin. Its barriers differed from our DFT code's by a mean 0.004 eV (0.6% of their mean size), and by at most 0.03."], "outcome": "The top is a saddle that was converged on DFT's forces, with a negative curvature along its mode. DFT relaxations from its two sides gave the structures before and after it. Those could stop at 0.05 eV/Å, so either may be a shelf and no true minimum.", "top_above_the_reactants_eV": {"rev-vdW-DF2": 0.55, "r²SCAN+rVV10": 0.74, "optB88-vdW": 0.53, "RPBE": 0.52, "range": "0.22 eV, 38% of their mean size (0.21 eV without RPBE)"}, "reaction_energy_eV": {"rev-vdW-DF2": -0.13, "r²SCAN+rVV10": 0.02, "optB88-vdW": -0.11, "RPBE": -0.21, "range": "0.23 eV, 196% of their mean size (0.15 eV without RPBE)", "signs": "too near zero to tell"}, "rates": {"about": "By transition-state theory, at kT/h over the highest in free energy of the top and the two sides, with no tunnelling, diffusion or count of equivalent paths. Where two fragments meet, a constant is per site, and is to be multiplied by both coverages. The adsorbate's atoms vibrate harmonically on a rigid slab, with imaginary modes and those under 50 cm⁻¹ raised to that, which understates the entropy of what is loosely bound.", "°C": [200, 300, 400], "forward": {"rev-vdW-DF2_zero_point_change_to_the_top_eV": -0.03, "rev-vdW-DF2_prefactor_over_the_top_at_300_°C_per_s": "5.7e+12", "log10_rate_constant_per_s": {"rev-vdW-DF2": [7.2, 8.2, 8.9], "r²SCAN+rVV10": [5.1, 6.5, 7.4], "optB88-vdW": [7.4, 8.4, 9.1], "RPBE": [7.5, 8.4, 9.1], "range": [2.4, 1.9, 1.7], "range_without_RPBE": [2.3, 1.9, 1.7]}}, "backward": {"rev-vdW-DF2_zero_point_change_to_the_top_eV": -0.02, "rev-vdW-DF2_prefactor_over_the_top_at_300_°C_per_s": "4.2e+12", "log10_rate_constant_per_s": {"rev-vdW-DF2": [5.5, 6.8, 7.7], "r²SCAN+rVV10": [5.0, 6.4, 7.3], "optB88-vdW": [6.0, 7.1, 8.0], "RPBE": [5.0, 6.4, 7.3], "range": [1.0, 0.7, 0.7], "range_without_RPBE": [1.0, 0.7, 0.7]}}}, "in_rev-vdW-DF2": {"apart": {"OSiO*": "O to 1 Nb and 1 Si (×2); Si to 2 Nb and 1 Si", "O*": "O to 2 Nb and 1 Si", "SiO*": "O to 1 Nb and 1 Si; Si to 2 Nb and 1 Si"}, "along_the_path": {"before": {"eV_against_the_top_on_the_structures_mesh": -0.46, "parting_Si2–O3_Å": 1.76, "bonded": "O to 2 Nb and 1 Si; Si to 2 Nb and 1 Si; O to 1 Nb and 1 Si"}, "top": {"eV_against_the_top_on_the_structures_mesh": 0.0, "parting_Si2–O3_Å": 2.45, "bonded": "O to 2 Nb and 1 Si; Si to 1 Nb and 2 Si; O to 1 Nb and 1 Si"}, "after": {"eV_against_the_top_on_the_structures_mesh": -0.03, "parting_Si2–O3_Å": 2.88, "bonded": "O to 2 Nb and 1 Si; Si to 1 Nb and 2 Si; O to 1 Nb and 1 Si"}}, "at_the_top": {"bonds_to_the_slab_Å": {"O1–Si(s)": [1.83], "O1–Nb(s)": [2.24, 2.33], "Si2–Si(s)": [2.5, 2.74], "Si2–Nb(s)": [2.77], "O3–Si(s)": [1.67], "O3–Nb(s)": [2.15]}, "own_bonds_Å": {"O1–Si2": 1.9}, "bader_charge_e": -2.17, "bader_charges_e": {"O1": -1.51, "Si2": 0.76, "O3": -1.41}, "work_function_eV": {"clean": 4.98, "with_it": 4.95}, "d_band_centre_of_the_bonded_atoms_when_clean_eV": 0.6, "largest_move_of_a_slab_atom_Å": 0.97, "wavenumbers_cm-1": "130i 208 223 243 325 360 367 452 643", "structure_Å": "O1 0.00 0.00 0.11; Si2 -0.25 1.67 0.98; O3 2.14 1.33 0.58; Nb(s) -0.97 1.02 -1.62; Nb(s) 2.01 -0.07 -1.05; Si(s) -1.23 -1.33 -0.12; Si(s) 0.01 3.53 -0.67; Si(s) -2.80 2.15 0.09; Si(s) 2.94 2.45 -0.35"}}, "notes_on_the_results": {"doubts": ["O* moves an atom of the slab by 0.78 Å, so it doesn't simply lie on the face as that was cut.", "The top moves an atom of the slab by 0.97 Å, so it doesn't simply lie on the face as that was cut."]}, "run_times": ["a search for a fragment's poses with the learned potential PET-MAD (90 atoms): 454 s on 16 vCPUs (AMD EPYC).", "a search for a step's saddles with the learned potential PET-MAD (90 atoms): 559 s on 16 vCPUs (AMD EPYC).", "rev-vdW-DF2 search for a saddle and its ends in our DFT code, with the learned potential PET-MAD choosing the steps, 2 runs (90 atoms): 430 to 651 s each on 16 vCPUs (AMD EPYC, Intel Xeon).", "rev-vdW-DF2 relaxation of a slab in our DFT code (87 atoms): 33 s on 16 vCPUs (AMD EPYC).", "rev-vdW-DF2 single point on a slab in our DFT code, with a search for lower electronic states, 3 runs (87 to 90 atoms): 16 to 215 s each on 16 vCPUs (AMD EPYC).", "r²SCAN+rVV10 single point on a slab in our DFT code, with a search for lower electronic states, 2 runs (87 to 90 atoms): 126 to 157 s each on 16 vCPUs (AMD EPYC, Intel Xeon).", "optB88-vdW single point on a slab in our DFT code, with a search for lower electronic states, 2 runs (87 to 90 atoms): 36 to 40 s each on 16 vCPUs (AMD EPYC).", "RPBE single point on a slab in our DFT code, with a search for lower electronic states, 2 runs (87 to 90 atoms): 31 to 46 s each on 16 vCPUs (AMD EPYC).", "searches for saddles and their ends with a learned potential, and not DFT (90 atoms): 14 s on one shared H100.", "rev-vdW-DF2 force constants of an adsorbate by finite differences in our DFT code (90 atoms): 539 s on 16 vCPUs (Intel Xeon)."]}